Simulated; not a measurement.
{"formula": "Sc2Pt4GaSn", "space_group": "Amm2", "property": "Bader charges", "method": {"name": "r²SCAN, with Bader's analysis of the density", "program": "our DFT code", "known_error": "In our tests on over 100 crystals, our DFT code's and VASP's mean charges of an element differed by 0.01 e in the median, and by about 0.3 e at most, in perchlorates, where our DFT code's match a calculation with all the electrons."}, "notes": ["Sites are numbered by element in the order of the structure's list, and are given only where an element's atoms differ by 0.05 e or more.", "A Bader charge is not an oxidation state: in a salt it's usually smaller, and in an alloy it also counts how the atoms share the space.", "Our own script averages the atoms' charges, and gives any maximum of the density on a bond between two like atoms of a non-metal or metalloid to those atoms.", "Electrons between the atoms, as in an electride, count as an atom's unless the density has a maximum there.", "The values leave out spin–orbit coupling."], "values": {"mean_charges_e": {"Sc": 1.71, "Pt": -1.14, "Ga": 0.54, "Sn": 0.59}, "charges_of_unlike_sites_e": {"Pt1": -1.1, "Pt2": -1.18}, "mean_basin_volumes_Å3": {"Sc": 10.3, "Pt": 22.5, "Ga": 13.2, "Sn": 17.2}}, "structure": {"cell": {"a": 7.248, "b": 3.47, "c": 11.199}, "sites": [["Sc", "2a", 0, 0, 0], ["Sc", "2b", 0.5, 0, 0.0569], ["Pt", "4c", 0.1939, 0, 0.6533], ["Pt", "4c", 0.2911, 0, 0.4111], ["Ga", "2a", 0, 0, 0.2752], ["Sn", "2b", 0.5, 0, 0.7835]], "relaxed_in": "r²SCAN", "starting_structure": "a calculated one from the Open Quantum Materials Database"}, "ground_state": {"method": "r²SCAN", "program": "our DFT code", "energy_above_hull_meV_per_atom": 47, "magnetic_order": "none"}, "run_times": {"this_property": ["Our DFT code, r²SCAN single point with Bader charges (8 atoms, 750 k-points): 78 s on 4 vCPUs (AMD EPYC)."]}}